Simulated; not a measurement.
{"formula": "K3GaF6", "space_group": "P2_1/c", "property": "Bader charges", "method": {"name": "r²SCAN, with Bader's analysis of the density", "program": "our DFT code", "known_error": "In our tests on over 100 crystals, our DFT code's and VASP's mean charges of an element differed by 0.01 e in the median, and by about 0.3 e at most, in perchlorates, where our DFT code's match a calculation with all the electrons."}, "notes": ["A Bader charge is not an oxidation state: in a salt it's usually smaller, and in an alloy it also counts how the atoms share the space.", "Our own script averages the atoms' charges, and gives any maximum of the density on a bond between two like atoms of a non-metal or metalloid to those atoms.", "The remaining notes are on the crystal's structure and ground state.", "The gap of a halide in r²SCAN is typically 25 to 35% too narrow, by our tests."], "values": {"mean_charges_e": {"K": 0.9, "Ga": 2.19, "F": -0.81}, "mean_basin_volumes_Å3": {"K": 19.4, "Ga": 6.5, "F": 16.1}}, "structure": {"cell": {"a": 6.03, "b": 6.216, "c": 10.513, "beta": 125.17}, "sites": [["K", "2a", 0, 0, 0], ["K", "4e", 0.2363, 0.0477, 0.7494], ["Ga", "2d", 0.5, 0, 0.5], ["F", "4e", 0.2064, 0.1715, 0.4613], ["F", "4e", 0.282, 0.7484, 0.4468], ["F", "4e", 0.375, 0.0344, 0.2892]], "relaxed_in": "r²SCAN", "starting_structure": "a calculated one from the Open Quantum Materials Database"}, "ground_state": {"method": "r²SCAN", "program": "our DFT code", "energy_above_hull_meV_per_atom": 0, "magnetic_order": "none"}, "run_times": {"this_property": ["Our DFT code, r²SCAN single point with Bader charges (20 atoms, 108 k-points): 7 s on 16 vCPUs (AMD EPYC)."]}}